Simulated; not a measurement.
{"formula": "CdZn(SCN)4", "space_group": "I-4", "property": "Bader charges", "method": {"name": "r²SCAN, with Bader's analysis of the density", "program": "our DFT code", "known_error": "In our tests on over 100 crystals, our DFT code's and VASP's mean charges of an element differed by 0.01 e in the median, and by about 0.3 e at most, in perchlorates, where our DFT code's match a calculation with all the electrons."}, "notes": ["A Bader charge is not an oxidation state: in a salt it's usually smaller, and in an alloy it also counts how the atoms share the space.", "Our own script averages the atoms' charges, and gives any maximum of the density on a bond between two like atoms of a non-metal or metalloid to those atoms.", "The remaining notes are on the crystal's structure and ground state.", "The gap in r²SCAN is typically 20 to 30% too narrow, by our tests."], "values": {"mean_charges_e": {"Cd": 0.97, "Zn": 1.4, "C": 0.62, "N": -1.42, "S": 0.2}, "mean_basin_volumes_Å3": {"Cd": 19.8, "Zn": 11.2, "C": 11.5, "N": 20.4, "S": 30.1}}, "structure": {"cell": {"a": 11.116, "c": 4.548}, "sites": [["Cd", "2a", 0, 0, 0], ["Zn", "2c", 0, 0.5, 0.25], ["C", "8g", 0.0734, 0.2753, 0.8849], ["N", "8g", 0.0441, 0.3611, 0.0131], ["S", "8g", 0.1179, 0.1571, 0.6993]], "relaxed_in": "r²SCAN", "starting_structure": "a measured one from the Crystallography Open Database"}, "ground_state": {"method": "r²SCAN", "program": "our DFT code", "energy_above_hull_meV_per_atom": 271, "magnetic_order": "none"}, "run_times": {"this_property": ["Our DFT code, r²SCAN single point with Bader charges (14 atoms, 160 k-points): 29 s on 4 vCPUs (AMD EPYC)."]}}